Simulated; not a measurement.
{"material": "Pd₂Ga on InGaAs₂(110)", "family": "metallic compounds on III–V and II–VI semiconductors", "design": {"semiconductor": "InGaAs2", "face": "(110)", "contact": "Pd2Ga"}, "name": "Pd₂Ga on InGaAs₂(110)", "semiconductor": "InGaAs2", "semiconductor_face": "(110)", "contact": "Pd2Ga", "contact_structure": "relaxed from COD 8102983", "contact_space_group": "Pnma", "spin": "none, so any magnetic order is left out", "terminating_element": null, "segregated_element": null, "method": "Periodic cells of alternating semiconductor and contact, each with two interfaces and its own orientation of the contact, which takes the strain. The learned potential PET-MAD chose each cell's endings and arrangement. Our DFT code then relaxed all but the semiconductor's middle in r²SCAN (PAW, 480 eV). A barrier joins r²SCAN's Fermi level to the bulk's HSE06 band edges through the electrostatic potential in that middle, with spin–orbit coupling in the valence edge. It and the interface energy are means of the cell's two interfaces. The interface energy is against the bulk semiconductor and the strained contact, whose strain energy is the learned potential's, at the chemical potentials given, which are in the middle of any range that is left free, and against the pure element for any added atoms. That with no reservoir has each cell at the potentials that favour it least, of those that the two crystals allow with the difference between the two mixed elements held as given. A relaxation has settled once its forces are under 0.12 eV/Å and the next step promises under 0.03 eV, or once they are under 0.35 eV/Å and two steps have gained under 0.03 eV.", "check_against_measurements": {"summary": "This method failed its comparison with measurements on such contacts. Against 47 published barriers of cleanly laid contacts on III–V crystals, nearly all pure metals and two on an antimony-covered face, it was 0.30 eV off (root mean square), and 0.19 eV too low on average. The difference between two contacts on one crystal was 0.22 eV off, which is worse than the 0.17 eV of predicting none, though the difference between two semiconductors under one metal did beat that. These compounds, the ordered alloys and interface energies are unchecked. So these values are this method's, and aren't known to be a real contact's.", "properties": {}}, "notes": ["arsenic's chemical potential is against its layers as r²SCAN relaxed them, which lie much further apart than in grey arsenic", "every interface is clean and at 0 K; the search lets the outer 3 to 4 Å of each crystal mix, which for a reactive metal can take up most or all of the contact, as that may be only 11 Å thick", "the search is short and can miss the lowest arrangement, and the barriers have no image lowering or band bending", "the k-mesh is shifted to leave out the zone's centre, so states at a band's very edge aren't sampled; a negative barrier means that the Fermi level lies in the band, and its size is rough", "VASP supplied the band edges' small steps from the k-mesh to the true extrema, and the spin–orbit shift", "the two mixed elements' chemical potentials differ as the energies of formation of InAs and GaAs do, or as nearly as the contact allows", "InGaAs₂ is an ordered crystal, which stands for the alloy with equal parts"], "caution": "Some of these results are doubtful; see the notes after them.", "electron_barrier_eV": 0.01, "hole_barrier_eV": 0.51, "hse06_band_gap_eV": 0.52, "interface_energy_J_per_m2": 0.68, "interface_energy_with_no_reservoir_J_per_m2": 0.73, "values_are": "means over the cells", "cells_without_a_result": 0, "barrier_standard_error_eV": 0.08, "barrier_standard_error_is": "from the 0.14 eV by which such a contact's cells usually scatter", "chemical_potentials_against_the_elements_eV": {"In": -0.36, "Ga": -0.49, "As": -0.36, "Pd": -0.73}, "cells": [{"contact_face": "(001)", "contact_strains_percent": [6.8, 2.5], "area_angstrom2": 49.2, "formula": "As26Ga28In14Pd30", "electron_barrier_eV": -0.14, "hole_barrier_eV": 0.66, "interface_energy_J_per_m2": 0.49, "rough_electron_barriers_at_the_semiconductors_upper_and_lower_faces_from_the_field_in_its_middle_eV": [-0.08, -0.21], "k_mesh": [4, 4, 1], "largest_force_eV_per_angstrom": 0.059, "relaxation_settled": true, "thickest_mixed_layer_angstrom": 0.0, "contact_atoms": 46, "contact_atoms_over_3.6_angstrom_from_the_semiconductors": 28, "structure_from_the_learned_potential": {"lattice_angstrom": [[4.154, 5.92, 0.0], [-4.154, 5.92, 0.0], [-0.022, 2.889, 41.295]], "species": ["Pd", "Pd", "Ga", "Ga", "Pd", "Pd", "Pd", "Pd", "Ga", "Ga", "Pd", "Pd", "In", "In", "As", "As", "As", "As", "Ga", "Ga", "As", "As", "In", "In", "Ga", "Ga", "As", "As", "As", "In", "As", "In", "Ga", "As", "Ga", "As", "As", "In", "As", "In", "Ga", "As", "Ga", "As", "As", "In", "As", "In", "Ga", "As", "Ga", "As", "As", "As", "In", "In", "Ga", "Ga", "As", "As", "As", "As", "In", "In", "Ga", "Ga", "Pd", "Pd", "Pd", "Pd", "Ga", "Ga", "Pd", "Pd", "Pd", "Pd", "Ga", "Ga", "Pd", "Pd", "Pd", "Pd", "Ga", "Ga", "Pd", "Pd", "Pd", "Pd", "Ga", "Ga", "Pd", "Pd", "Pd", "Pd", "Ga", "Ga", "Pd", "Pd"], "cartesian_positions_angstrom": [[0.014, 11.137, -17.601], [0.009, 5.217, -17.601], [-2.064, 3.665, -17.127], [2.09, 3.672, -17.122], [2.09, 7.127, -16.61], [-2.064, 7.132, -16.607], [0.015, 2.928, -15.572], [0.014, 8.848, -15.571], [0.017, 0.404, -15.353], [0.012, 6.324, -15.353], [-2.061, 4.836, -14.885], [2.093, 4.846, -14.88], [2.092, 8.184, -13.913], [-2.062, 8.196, -13.908], [0.015, 4.58, -13.452], [0.02, 10.5, -13.453], [-2.066, 7.258, -11.481], [2.088, 7.257, -11.482], [0.009, 5.893, -11.322], [0.009, 11.813, -11.322], [0.007, 4.538, -9.297], [0.007, 10.458, -9.297], [-2.07, 8.88, -9.386], [2.084, 8.88, -9.387], [0.003, 5.933, -7.238], [0.003, 11.853, -7.238], [2.08, 7.292, -7.299], [-2.074, 7.292, -7.299], [0.0, 10.478, -5.193], [-2.077, 8.88, -5.193], [0.0, 4.557, -5.193], [-2.077, 2.96, -5.193], [-4.154, 5.92, -3.116], [-2.077, 7.283, -3.116], [0.0, 5.92, -3.116], [2.077, 7.283, -3.116], [0.0, 10.478, -1.038], [-2.077, 8.88, -1.038], [0.0, 4.557, -1.038], [-2.077, 2.96, -1.038], [-4.154, 5.92, 1.038], [-2.077, 7.283, 1.038], [0.0, 5.92, 1.038], [2.077, 7.283, 1.038], [0.0, 10.478, 3.116], [-2.077, 8.88, 3.116], [0.0, 4.557, 3.116], [-2.077, 2.96, 3.116], [-4.154, 5.92, 5.193], [-2.077, 7.283, 5.193], [0.0, 5.92, 5.193], [2.077, 7.283, 5.193], [-0.004, 10.443, 7.236], [-0.004, 4.523, 7.236], [2.072, 8.847, 7.308], [-2.082, 8.847, 7.308], [-0.002, 11.815, 9.255], [-0.002, 5.895, 9.255], [2.075, 7.258, 9.426], [-2.08, 7.258, 9.427], [-0.009, 10.475, 11.352], [-0.009, 4.555, 11.352], [2.068, 8.737, 11.608], [-2.086, 8.736, 11.609], [-0.002, 6.253, 13.127], [-0.002, 0.333, 13.127], [-0.006, 2.879, 13.438], [-0.005, 8.799, 13.438], [-2.081, 7.054, 14.3], [2.073, 7.053, 14.3], [2.07, 3.721, 14.732], [-2.084, 3.72, 14.732], [-0.008, 5.156, 15.359], [-0.007, 11.076, 15.359], [-0.007, 2.21, 16.186], [-0.007, 8.13, 16.186], [2.071, 6.596, 16.765], [-2.084, 6.595, 16.764], [2.07, 4.054, 17.173], [-2.084, 4.053, 17.173], [-0.008, 11.825, 18.116], [-0.008, 5.905, 18.116], [-0.005, 9.272, 18.473], [-0.005, 3.351, 18.473], [2.072, 7.73, 19.05], [-2.082, 7.73, 19.048], [2.069, 4.752, 19.944], [-2.085, 4.752, 19.942], [-0.01, 0.376, 20.539], [-0.008, 6.296, 20.539], [-0.009, 8.864, 20.908], [-0.009, 2.944, 20.908], [2.067, 7.022, 21.787], [-2.087, 7.022, 21.784], [2.068, 3.628, 22.237], [-2.086, 3.628, 22.234], [-0.011, 11.12, 22.859], [-0.01, 5.2, 22.859]]}, "structure_relaxed_in_r2scan": {"lattice_angstrom": [[4.154, 5.92, 0.0], [-4.154, 5.92, 0.0], [-0.023, 2.954, 41.312]], "species": ["Pd", "Pd", "Ga", "Ga", "Pd", "Pd", "Pd", "Pd", "Ga", "Ga", "Pd", "Pd", "In", "In", "As", "As", "As", "As", "Ga", "Ga", "As", "As", "In", "In", "Ga", "Ga", "As", "As", "As", "In", "As", "In", "Ga", "As", "Ga", "As", "As", "In", "As", "In", "Ga", "As", "Ga", "As", "As", "In", "As", "In", "Ga", "As", "Ga", "As", "As", "As", "In", "In", "Ga", "Ga", "As", "As", "As", "As", "In", "In", "Ga", "Ga", "Pd", "Pd", "Pd", "Pd", "Ga", "Ga", "Pd", "Pd", "Pd", "Pd", "Ga", "Ga", "Pd", "Pd", "Pd", "Pd", "Ga", "Ga", "Pd", "Pd", "Pd", "Pd", "Ga", "Ga", "Pd", "Pd", "Pd", "Pd", "Ga", "Ga", "Pd", "Pd"], "cartesian_positions_angstrom": [[0.013, 11.103, -17.611], [0.011, 5.182, -17.611], [-2.065, 3.644, -17.122], [2.09, 3.648, -17.118], [2.089, 7.103, -16.649], [-2.065, 7.105, -16.648], [0.013, 2.91, -15.548], [0.012, 8.83, -15.547], [0.014, 0.375, -15.388], [0.012, 6.295, -15.388], [-2.063, 4.829, -14.879], [2.091, 4.835, -14.875], [2.09, 8.152, -13.92], [-2.065, 8.16, -13.917], [0.013, 4.634, -13.446], [0.016, 10.554, -13.446], [-2.069, 7.272, -11.437], [2.085, 7.271, -11.437], [0.008, 5.914, -11.323], [0.008, 11.834, -11.323], [0.006, 4.56, -9.284], [0.006, 10.48, -9.284], [-2.071, 8.898, -9.382], [2.083, 8.898, -9.382], [0.003, 5.934, -7.24], [0.003, 11.854, -7.24], [2.08, 7.3, -7.292], [-2.074, 7.3, -7.292], [0.0, 10.478, -5.193], [-2.077, 8.88, -5.193], [0.0, 4.557, -5.193], [-2.077, 2.96, -5.193], [-4.154, 5.92, -3.116], [-2.077, 7.283, -3.116], [0.0, 5.92, -3.116], [2.077, 7.283, -3.116], [0.0, 10.478, -1.038], [-2.077, 8.88, -1.038], [0.0, 4.557, -1.038], [-2.077, 2.96, -1.038], [-4.154, 5.92, 1.038], [-2.077, 7.283, 1.038], [0.0, 5.92, 1.038], [2.077, 7.283, 1.038], [0.0, 10.478, 3.116], [-2.077, 8.88, 3.116], [0.0, 4.557, 3.116], [-2.077, 2.96, 3.116], [-4.154, 5.92, 5.193], [-2.077, 7.283, 5.193], [0.0, 5.92, 5.193], [2.077, 7.283, 5.193], [-0.003, 10.464, 7.222], [-0.003, 4.544, 7.222], [2.074, 8.862, 7.304], [-2.08, 8.862, 7.304], [-0.003, 11.848, 9.248], [-0.003, 5.928, 9.248], [2.074, 7.29, 9.397], [-2.081, 7.29, 9.397], [-0.007, 10.524, 11.343], [-0.007, 4.604, 11.343], [2.069, 8.754, 11.635], [-2.085, 8.754, 11.635], [-0.007, 6.251, 13.128], [-0.007, 0.331, 13.128], [-0.008, 2.851, 13.447], [-0.008, 8.771, 13.447], [-2.085, 7.037, 14.315], [2.069, 7.037, 14.315], [2.069, 3.699, 14.722], [-2.085, 3.699, 14.722], [-0.008, 5.164, 15.352], [-0.008, 11.084, 15.352], [-0.008, 2.171, 16.188], [-0.008, 8.091, 16.188], [2.069, 6.56, 16.779], [-2.085, 6.559, 16.778], [2.069, 3.999, 17.146], [-2.085, 3.998, 17.147], [-0.008, 11.792, 18.129], [-0.008, 5.872, 18.129], [-0.008, 9.256, 18.482], [-0.008, 3.336, 18.482], [2.069, 7.706, 19.052], [-2.085, 7.707, 19.05], [2.067, 4.736, 19.926], [-2.087, 4.736, 19.925], [-0.01, 0.361, 20.554], [-0.009, 6.281, 20.554], [-0.01, 8.839, 20.912], [-0.01, 2.919, 20.912], [2.067, 6.998, 21.807], [-2.087, 6.998, 21.805], [2.067, 3.626, 22.221], [-2.087, 3.627, 22.219], [-0.01, 11.13, 22.883], [-0.011, 5.21, 22.883]]}}, {"contact_face": "(011)", "contact_strains_percent": [6.8, -5.5], "area_angstrom2": 49.2, "formula": "As26Ga28In14Pd31", "electron_barrier_eV": 0.12, "hole_barrier_eV": 0.4, "interface_energy_J_per_m2": 0.81, "k_mesh": [4, 4, 1], "largest_force_eV_per_angstrom": 0.039, "relaxation_settled": true, "thickest_mixed_layer_angstrom": 0.0, "contact_atoms": 47, "contact_atoms_over_3.6_angstrom_from_the_semiconductors": 32, "structure_from_the_learned_potential": {"lattice_angstrom": [[0.0, 5.92, 0.0], [-8.308, 0.0, 0.0], [-0.964, -2.685, 41.522]], "species": ["Ga", "Ga", "Pd", "Pd", "Pd", "Pd", "Pd", "Pd", "Pd", "Pd", "Ga", "Ga", "In", "In", "As", "As", "As", "As", "Ga", "Ga", "As", "As", "In", "In", "Ga", "Ga", "As", "As", "As", "In", "As", "In", "Ga", "As", "Ga", "As", "As", "In", "As", "In", "Ga", "As", "Ga", "As", "As", "In", "As", "In", "Ga", "As", "Ga", "As", "As", "As", "In", "In", "Ga", "Ga", "As", "As", "As", "As", "In", "In", "Ga", "Ga", "Pd", "Pd", "Pd", "Pd", "Pd", "Pd", "Pd", "Ga", "Ga", "Ga", "Ga", "Pd", "Pd", "Pd", "Pd", "Pd", "Pd", "Pd", "Pd", "Ga", "Ga", "Ga", "Ga", "Pd", "Pd", "Pd", "Pd", "Pd", "Pd", "Pd", "Pd", "Ga", "Ga"], "cartesian_positions_angstrom": [[-4.482, 2.777, -17.838], [-0.332, 3.161, -17.783], [-8.299, 0.633, -17.636], [-4.144, 5.387, -17.623], [-6.604, 4.313, -16.781], [-2.405, 1.652, -16.609], [-1.699, 4.709, -16.31], [-5.895, 1.284, -16.222], [-4.177, 3.415, -15.497], [0.0, 2.532, -15.348], [-7.947, 5.983, -15.247], [-3.907, 6.085, -15.217], [-2.16, 2.777, -13.79], [-6.113, 2.737, -13.762], [-8.257, 4.399, -13.436], [-4.106, 4.591, -13.233], [-2.065, 1.357, -11.532], [-6.228, 1.351, -11.509], [-8.31, 5.883, -11.381], [-4.148, 5.978, -11.216], [-8.304, 4.554, -9.32], [-4.145, 4.523, -9.268], [-2.054, 2.948, -9.418], [-6.242, 2.952, -9.408], [-8.307, 5.934, -7.25], [-4.151, 5.936, -7.236], [-2.073, 1.378, -7.299], [-6.23, 1.376, -7.294], [-4.154, 4.557, -5.193], [-6.231, 2.96, -5.193], [-8.308, 4.557, -5.193], [-2.077, 2.96, -5.193], [-4.154, 0.0, -3.116], [-6.231, 1.363, -3.116], [-8.308, 0.0, -3.116], [-2.077, 1.363, -3.116], [-4.154, 4.557, -1.038], [-6.231, 2.96, -1.038], [-8.308, 4.557, -1.038], [-2.077, 2.96, -1.038], [-4.154, 0.0, 1.038], [-6.231, 1.363, 1.038], [-8.308, 0.0, 1.038], [-2.077, 1.363, 1.038], [-4.154, 4.557, 3.116], [-6.231, 2.96, 3.116], [-8.308, 4.557, 3.116], [-2.077, 2.96, 3.116], [-4.154, 0.0, 5.193], [-6.231, 1.363, 5.193], [-8.308, 0.0, 5.193], [-2.077, 1.363, 5.193], [-4.154, 4.514, 7.207], [-0.009, 4.536, 7.248], [-6.242, 2.937, 7.309], [-2.077, 2.921, 7.315], [-4.154, 5.899, 9.212], [-8.31, 5.934, 9.268], [-6.217, 1.351, 9.428], [-2.099, 1.359, 9.445], [-4.207, 4.521, 11.237], [-8.302, 4.473, 11.333], [-2.218, 2.842, 11.678], [-6.075, 2.728, 11.712], [-0.38, 6.17, 13.016], [-4.333, 6.121, 13.05], [-8.283, 2.698, 13.184], [-6.574, 4.912, 14.062], [-2.448, 1.481, 14.027], [-5.727, 1.897, 14.318], [-1.69, 4.519, 14.534], [-8.263, 0.9, 15.377], [-4.134, 5.636, 15.437], [-3.794, 3.163, 15.322], [-7.936, 3.413, 15.582], [-2.011, 6.08, 16.557], [-6.19, 0.426, 16.545], [-1.734, 2.694, 16.712], [-5.792, 3.773, 16.686], [-4.155, 1.573, 17.62], [0.017, 4.979, 17.629], [-3.378, 4.517, 18.074], [-7.539, 2.025, 18.042], [-1.701, 0.88, 18.951], [-5.846, 5.645, 18.94], [-5.491, 3.123, 19.121], [-1.343, 3.401, 19.12], [-3.754, 6.099, 20.133], [-7.904, 0.445, 20.118], [-3.391, 2.696, 20.321], [-7.551, 3.832, 20.298], [-5.866, 1.547, 21.2], [-1.717, 4.979, 21.205], [-5.09, 4.502, 21.619], [-0.936, 2.021, 21.636], [-3.405, 0.859, 22.552], [-7.568, 5.657, 22.516], [-7.203, 3.135, 22.702], [-3.053, 3.403, 22.734]]}, "structure_relaxed_in_r2scan": {"lattice_angstrom": [[0.0, 5.92, 0.0], [-8.308, 0.0, 0.0], [-0.946, -2.657, 41.565]], "species": ["Ga", "Ga", "Pd", "Pd", "Pd", "Pd", "Pd", "Pd", "Pd", "Pd", "Ga", "Ga", "In", "In", "As", "As", "As", "As", "Ga", "Ga", "As", "As", "In", "In", "Ga", "Ga", "As", "As", "As", "In", "As", "In", "Ga", "As", "Ga", "As", "As", "In", "As", "In", "Ga", "As", "Ga", "As", "As", "In", "As", "In", "Ga", "As", "Ga", "As", "As", "As", "In", "In", "Ga", "Ga", "As", "As", "As", "As", "In", "In", "Ga", "Ga", "Pd", "Pd", "Pd", "Pd", "Pd", "Pd", "Pd", "Ga", "Ga", "Ga", "Ga", "Pd", "Pd", "Pd", "Pd", "Pd", "Pd", "Pd", "Pd", "Ga", "Ga", "Ga", "Ga", "Pd", "Pd", "Pd", "Pd", "Pd", "Pd", "Pd", "Pd", "Ga", "Ga"], "cartesian_positions_angstrom": [[-4.486, 2.706, -17.818], [-0.346, 3.109, -17.802], [-8.298, 0.57, -17.672], [-4.159, 5.348, -17.652], [-6.612, 4.287, -16.797], [-2.396, 1.608, -16.62], [-1.734, 4.656, -16.351], [-5.924, 1.22, -16.23], [-4.193, 3.356, -15.489], [-0.003, 2.502, -15.375], [-8.015, 5.929, -15.27], [-3.918, 6.065, -15.235], [-2.124, 2.856, -13.798], [-6.136, 2.75, -13.771], [-8.228, 4.435, -13.374], [-4.121, 4.622, -13.249], [-2.053, 1.395, -11.533], [-6.21, 1.374, -11.491], [-8.298, 5.922, -11.358], [-4.123, 5.992, -11.227], [-8.298, 4.576, -9.303], [-4.136, 4.544, -9.265], [-2.048, 2.967, -9.42], [-6.233, 2.978, -9.408], [-8.302, 5.943, -7.243], [-4.146, 5.94, -7.235], [-2.069, 1.386, -7.3], [-6.225, 1.386, -7.297], [-4.154, 4.557, -5.193], [-6.231, 2.96, -5.193], [-8.308, 4.557, -5.193], [-2.077, 2.96, -5.193], [-4.154, 0.0, -3.116], [-6.231, 1.363, -3.116], [-8.308, 0.0, -3.116], [-2.077, 1.363, -3.116], [-4.154, 4.557, -1.038], [-6.231, 2.96, -1.038], [-8.308, 4.557, -1.038], [-2.077, 2.96, -1.038], [-4.154, 0.0, 1.038], [-6.231, 1.363, 1.038], [-8.308, 0.0, 1.038], [-2.077, 1.363, 1.038], [-4.154, 4.557, 3.116], [-6.231, 2.96, 3.116], [-8.308, 4.557, 3.116], [-2.077, 2.96, 3.116], [-4.154, 0.0, 5.193], [-6.231, 1.363, 5.193], [-8.308, 0.0, 5.193], [-2.077, 1.363, 5.193], [-4.157, 4.522, 7.202], [-0.006, 4.541, 7.234], [-6.24, 2.94, 7.316], [-2.076, 2.936, 7.313], [-4.165, 5.917, 9.206], [-8.311, 5.945, 9.254], [-6.225, 1.372, 9.431], [-2.1, 1.37, 9.421], [-4.177, 4.543, 11.221], [-8.318, 4.477, 11.295], [-2.216, 2.842, 11.684], [-6.074, 2.788, 11.73], [-0.362, 6.139, 13.009], [-4.332, 6.136, 13.034], [-8.287, 2.677, 13.193], [-6.555, 4.883, 14.077], [-2.436, 1.447, 14.022], [-5.743, 1.866, 14.307], [-1.696, 4.503, 14.522], [-8.274, 0.851, 15.383], [-4.126, 5.582, 15.428], [-3.808, 3.094, 15.314], [-7.93, 3.378, 15.579], [-2.016, 6.076, 16.568], [-6.171, 0.414, 16.536], [-1.733, 2.716, 16.717], [-5.789, 3.748, 16.688], [-4.13, 1.558, 17.628], [0.031, 4.962, 17.642], [-3.402, 4.528, 18.081], [-7.566, 2.005, 18.007], [-1.7, 0.864, 18.972], [-5.843, 5.662, 18.939], [-5.501, 3.096, 19.116], [-1.364, 3.405, 19.13], [-3.739, 6.079, 20.158], [-7.88, 0.46, 20.132], [-3.396, 2.708, 20.345], [-7.547, 3.816, 20.287], [-5.835, 1.551, 21.232], [-1.68, 4.97, 21.248], [-5.114, 4.507, 21.623], [-0.95, 2.012, 21.636], [-3.407, 0.844, 22.579], [-7.557, 5.682, 22.534], [-7.198, 3.136, 22.708], [-3.065, 3.419, 22.754]]}}, {"contact_face": "(001)", "contact_strains_percent": [6.1, 3.2], "area_angstrom2": 73.8, "formula": "As39Ga43In21Pd46", "electron_barrier_eV": 0.04, "hole_barrier_eV": 0.48, "interface_energy_J_per_m2": 0.73, "k_mesh": [4, 4, 1], "largest_force_eV_per_angstrom": 0.058, "relaxation_settled": true, "thickest_mixed_layer_angstrom": 0.0, "contact_atoms": 70, "contact_atoms_over_3.6_angstrom_from_the_semiconductors": 45, "structure_from_the_learned_potential": {"lattice_angstrom": [[4.154, 5.92, 0.0], [-8.308, 5.92, 0.0], [1.19, -0.561, 41.834]], "species": ["Pd", "Pd", "Pd", "Pd", "Pd", "Pd", "Ga", "Ga", "Ga", "Pd", "Pd", "Pd", "Pd", "Pd", "Ga", "Pd", "Ga", "Ga", "Pd", "As", "In", "In", "As", "In", "As", "Ga", "As", "As", "As", "Ga", "Ga", "As", "As", "As", "In", "In", "In", "Ga", "Ga", "Ga", "As", "As", "As", "As", "In", "As", "In", "As", "In", "Ga", "As", "Ga", "As", "Ga", "As", "As", "In", "As", "In", "As", "In", "Ga", "As", "Ga", "As", "Ga", "As", "As", "In", "As", "In", "As", "In", "Ga", "As", "Ga", "As", "Ga", "As", "As", "As", "As", "In", "In", "In", "Ga", "Ga", "Ga", "As", "As", "As", "As", "In", "As", "In", "As", "In", "Ga", "Pd", "Pd", "Pd", "Ga", "Ga", "Ga", "Pd", "Pd", "Pd", "Pd", "Pd", "Pd", "Ga", "Ga", "Ga", "Pd", "Pd", "Pd", "Pd", "Pd", "Pd", "Ga", "Ga", "Ga", "Pd", "Pd", "Pd", "Pd", "Pd", "Pd", "Ga", "Ga", "Ga", "Pd", "Pd", "Pd", "Pd", "Pd", "Pd", "Ga", "Ga", "Ga", "Pd", "Pd", "Pd", "Pd", "Pd", "Pd", "Ga", "Ga", "Ga"], "cartesian_positions_angstrom": [[-0.684, 1.187, -18.328], [-3.398, 9.051, -18.346], [-2.057, 5.262, -18.277], [0.707, 6.114, -17.63], [-4.797, 4.292, -17.532], [-6.136, 8.093, -17.505], [-3.864, 6.816, -17.004], [2.687, 4.624, -16.931], [-2.917, 2.737, -16.793], [-3.207, 11.362, -16.623], [-0.474, 3.562, -16.575], [-1.418, 7.638, -16.389], [2.525, 6.839, -15.561], [-2.68, 5.087, -15.523], [0.784, 1.689, -15.495], [-4.065, 9.025, -15.471], [-1.669, 9.906, -15.25], [0.006, 5.818, -15.285], [-5.231, 6.521, -14.92], [-4.409, 11.19, -14.018], [-2.626, 7.335, -13.967], [-2.041, 2.857, -13.731], [-4.2, 4.56, -13.467], [-5.955, 8.917, -13.511], [0.093, 4.432, -13.276], [-4.126, 11.958, -11.547], [2.056, 7.345, -11.487], [-2.065, 7.182, -11.44], [-6.134, 7.316, -11.423], [0.055, 5.886, -11.3], [-4.148, 5.837, -11.279], [-4.153, 10.54, -9.46], [-4.163, 4.486, -9.259], [0.018, 4.545, -9.256], [-2.128, 8.898, -9.408], [-2.054, 2.95, -9.354], [-6.201, 8.903, -9.337], [-4.141, 11.839, -7.292], [-4.153, 5.924, -7.242], [-0.002, 5.946, -7.233], [-2.091, 7.301, -7.304], [-6.217, 7.288, -7.275], [2.092, 7.278, -7.273], [-4.154, 4.557, -5.193], [-2.077, 8.88, -5.193], [-4.154, 10.478, -5.193], [-6.231, 8.88, -5.193], [0.0, 4.557, -5.193], [-2.077, 2.96, -5.193], [-4.154, 5.92, -3.116], [-2.077, 7.283, -3.116], [-8.308, 5.92, -3.116], [-6.231, 7.283, -3.116], [0.0, 5.92, -3.116], [2.077, 7.283, -3.116], [-4.154, 4.557, -1.038], [-2.077, 8.88, -1.038], [-4.154, 10.478, -1.038], [-6.231, 8.88, -1.038], [0.0, 4.557, -1.038], [-2.077, 2.96, -1.038], [-4.154, 5.92, 1.038], [-2.077, 7.283, 1.038], [-8.308, 5.92, 1.038], [-6.231, 7.283, 1.038], [0.0, 5.92, 1.038], [2.077, 7.283, 1.038], [-4.154, 4.557, 3.116], [-2.077, 8.88, 3.116], [-4.154, 10.478, 3.116], [-6.231, 8.88, 3.116], [0.0, 4.557, 3.116], [-2.077, 2.96, 3.116], [-4.154, 5.92, 5.193], [-2.077, 7.283, 5.193], [-8.308, 5.92, 5.193], [-6.231, 7.283, 5.193], [0.0, 5.92, 5.193], [2.077, 7.283, 5.193], [-4.138, 4.521, 7.175], [-4.161, 10.488, 7.265], [-0.015, 4.502, 7.284], [-2.083, 8.906, 7.235], [-6.22, 8.868, 7.288], [-2.091, 2.889, 7.373], [-4.134, 5.936, 9.155], [0.001, 5.884, 9.32], [-4.12, 11.837, 9.342], [-2.06, 7.277, 9.283], [-6.2, 7.289, 9.392], [2.072, 7.229, 9.557], [-3.718, 4.328, 10.954], [-1.825, 8.861, 11.338], [-4.138, 10.513, 11.417], [-6.003, 8.649, 11.649], [-0.11, 4.996, 11.79], [1.592, 7.755, 12.179], [-4.483, 5.735, 12.719], [0.061, 2.815, 13.044], [-1.142, 6.915, 13.198], [-2.532, 10.454, 13.42], [3.882, 6.211, 13.591], [-1.805, 4.427, 13.707], [-3.408, 8.125, 13.847], [1.31, 5.498, 13.851], [-4.136, 3.408, 14.004], [-5.868, 7.314, 13.99], [-1.782, 2.056, 14.957], [-3.243, 5.951, 15.043], [-4.826, 9.913, 15.005], [1.138, 3.209, 15.32], [0.005, 7.134, 15.443], [-5.556, 5.123, 15.543], [-7.792, 6.54, 16.01], [-2.186, 8.565, 15.987], [-0.842, 4.663, 16.039], [-5.02, 7.524, 16.789], [1.873, 5.634, 16.702], [-3.614, 3.625, 16.856], [-2.868, 6.111, 17.503], [-4.277, 10.038, 17.403], [-1.492, 2.164, 17.446], [-6.067, 4.972, 17.896], [0.913, 3.006, 17.773], [-0.487, 6.969, 17.847], [-2.939, 8.314, 18.755], [3.96, 6.315, 18.755], [-1.504, 4.366, 18.795], [-6.076, 7.201, 19.107], [0.925, 5.233, 19.045], [-0.527, 9.16, 19.135], [-3.95, 5.725, 19.742], [-5.324, 9.662, 19.706], [1.618, 7.717, 19.757], [-2.578, 10.656, 20.602], [0.226, 2.73, 20.538], [-1.166, 6.744, 20.591], [-3.292, 8.177, 21.192], [3.604, 6.202, 21.21], [-1.851, 4.239, 21.231], [-5.702, 7.32, 21.549], [1.191, 5.325, 21.501], [-0.127, 9.302, 21.554], [-3.258, 5.964, 22.455], [-4.673, 9.889, 22.46], [-1.825, 2.053, 22.545], [-5.639, 5.129, 22.837], [1.223, 3.12, 22.844], [-0.071, 7.109, 22.876]]}, "structure_relaxed_in_r2scan": {"lattice_angstrom": [[4.154, 5.92, 0.0], [-8.308, 5.92, 0.0], [1.17, -0.59, 41.846]], "species": ["Pd", "Pd", "Pd", "Pd", "Pd", "Pd", "Ga", "Ga", "Ga", "Pd", "Pd", "Pd", "Pd", "Pd", "Ga", "Pd", "Ga", "Ga", "Pd", "As", "In", "In", "As", "In", "As", "Ga", "As", "As", "As", "Ga", "Ga", "As", "As", "As", "In", "In", "In", "Ga", "Ga", "Ga", "As", "As", "As", "As", "In", "As", "In", "As", "In", "Ga", "As", "Ga", "As", "Ga", "As", "As", "In", "As", "In", "As", "In", "Ga", "As", "Ga", "As", "Ga", "As", "As", "In", "As", "In", "As", "In", "Ga", "As", "Ga", "As", "Ga", "As", "As", "As", "As", "In", "In", "In", "Ga", "Ga", "Ga", "As", "As", "As", "As", "In", "As", "In", "As", "In", "Ga", "Pd", "Pd", "Pd", "Ga", "Ga", "Ga", "Pd", "Pd", "Pd", "Pd", "Pd", "Pd", "Ga", "Ga", "Ga", "Pd", "Pd", "Pd", "Pd", "Pd", "Pd", "Ga", "Ga", "Ga", "Pd", "Pd", "Pd", "Pd", "Pd", "Pd", "Ga", "Ga", "Ga", "Pd", "Pd", "Pd", "Pd", "Pd", "Pd", "Ga", "Ga", "Ga", "Pd", "Pd", "Pd", "Pd", "Pd", "Pd", "Ga", "Ga", "Ga"], "cartesian_positions_angstrom": [[-0.64, 1.2, -18.342], [-3.377, 9.076, -18.34], [-2.051, 5.286, -18.284], [0.705, 6.087, -17.613], [-4.789, 4.306, -17.548], [-6.118, 8.156, -17.508], [-3.864, 6.837, -17.027], [2.749, 4.68, -16.974], [-2.97, 2.681, -16.774], [-3.164, 11.406, -16.653], [-0.561, 3.526, -16.595], [-1.433, 7.64, -16.408], [2.558, 6.833, -15.545], [-2.721, 5.083, -15.508], [0.8, 1.737, -15.53], [-4.022, 9.074, -15.456], [-1.629, 9.926, -15.276], [-0.043, 5.765, -15.311], [-5.212, 6.548, -14.925], [-4.438, 11.148, -13.963], [-2.601, 7.337, -13.975], [-2.037, 2.883, -13.748], [-4.242, 4.522, -13.422], [-5.96, 8.901, -13.496], [0.095, 4.422, -13.254], [-4.135, 11.928, -11.552], [2.062, 7.348, -11.492], [-2.082, 7.169, -11.422], [-6.156, 7.306, -11.395], [0.059, 5.892, -11.303], [-4.162, 5.835, -11.275], [-4.166, 10.541, -9.442], [-4.17, 4.48, -9.251], [0.014, 4.555, -9.251], [-2.139, 8.893, -9.412], [-2.052, 2.95, -9.367], [-6.212, 8.899, -9.328], [-4.144, 11.837, -7.291], [-4.153, 5.919, -7.244], [-0.002, 5.944, -7.235], [-2.092, 7.301, -7.306], [-6.219, 7.286, -7.265], [2.09, 7.284, -7.276], [-4.154, 4.557, -5.193], [-2.077, 8.88, -5.193], [-4.154, 10.478, -5.193], [-6.231, 8.88, -5.193], [0.0, 4.557, -5.193], [-2.077, 2.96, -5.193], [-4.154, 5.92, -3.116], [-2.077, 7.283, -3.116], [-8.308, 5.92, -3.116], [-6.231, 7.283, -3.116], [0.0, 5.92, -3.116], [2.077, 7.283, -3.116], [-4.154, 4.557, -1.038], [-2.077, 8.88, -1.038], [-4.154, 10.478, -1.038], [-6.231, 8.88, -1.038], [0.0, 4.557, -1.038], [-2.077, 2.96, -1.038], [-4.154, 5.92, 1.038], [-2.077, 7.283, 1.038], [-8.308, 5.92, 1.038], [-6.231, 7.283, 1.038], [0.0, 5.92, 1.038], [2.077, 7.283, 1.038], [-4.154, 4.557, 3.116], [-2.077, 8.88, 3.116], [-4.154, 10.478, 3.116], [-6.231, 8.88, 3.116], [0.0, 4.557, 3.116], [-2.077, 2.96, 3.116], [-4.154, 5.92, 5.193], [-2.077, 7.283, 5.193], [-8.308, 5.92, 5.193], [-6.231, 7.283, 5.193], [0.0, 5.92, 5.193], [2.077, 7.283, 5.193], [-4.143, 4.516, 7.168], [-4.162, 10.49, 7.253], [-0.027, 4.51, 7.276], [-2.09, 8.898, 7.244], [-6.23, 8.878, 7.286], [-2.094, 2.887, 7.375], [-4.154, 5.932, 9.145], [-0.001, 5.858, 9.354], [-4.125, 11.835, 9.332], [-2.079, 7.258, 9.271], [-6.213, 7.29, 9.369], [2.062, 7.219, 9.526], [-3.811, 4.281, 10.932], [-1.898, 8.826, 11.349], [-4.179, 10.548, 11.418], [-5.98, 8.631, 11.66], [-0.142, 4.97, 11.792], [1.651, 7.797, 12.161], [-4.438, 5.705, 12.744], [0.085, 2.796, 13.059], [-1.169, 6.881, 13.202], [-2.528, 10.478, 13.401], [3.86, 6.211, 13.615], [-1.802, 4.4, 13.756], [-3.375, 8.138, 13.871], [1.305, 5.523, 13.841], [-4.148, 3.366, 13.998], [-5.804, 7.322, 13.995], [-1.79, 2.055, 14.984], [-3.259, 5.949, 15.066], [-4.78, 9.923, 15.035], [1.191, 3.211, 15.331], [0.01, 7.122, 15.449], [-5.586, 5.134, 15.55], [-7.792, 6.562, 15.995], [-2.174, 8.581, 16.011], [-0.819, 4.656, 16.039], [-5.0, 7.548, 16.797], [1.885, 5.636, 16.708], [-3.605, 3.625, 16.839], [-2.87, 6.117, 17.529], [-4.275, 10.052, 17.439], [-1.479, 2.166, 17.472], [-6.05, 4.977, 17.898], [0.93, 3.014, 17.773], [-0.486, 6.972, 17.834], [-2.936, 8.326, 18.769], [3.988, 6.327, 18.753], [-1.496, 4.377, 18.79], [-6.076, 7.213, 19.119], [0.907, 5.239, 19.055], [-0.521, 9.162, 19.123], [-3.956, 5.738, 19.757], [-5.327, 9.685, 19.722], [1.626, 7.721, 19.769], [-2.574, 10.678, 20.602], [0.231, 2.754, 20.549], [-1.17, 6.744, 20.565], [-3.293, 8.179, 21.2], [3.6, 6.214, 21.209], [-1.87, 4.218, 21.227], [-5.703, 7.334, 21.56], [1.21, 5.346, 21.508], [-0.127, 9.291, 21.547], [-3.244, 5.957, 22.458], [-4.663, 9.882, 22.462], [-1.824, 2.041, 22.572], [-5.614, 5.121, 22.821], [1.226, 3.132, 22.849], [-0.078, 7.097, 22.849]]}}], "notes_on_the_results": {"notes": ["at electron barriers under 0.17 eV the Fermi level is inside r²SCAN's own conduction band, whose electrons may hold the barrier up", "the search could add or remove atoms at the chemical potentials given, as if from a reservoir, and the interface energy includes what that gained; had the two crystals been their only source, with pure elements left over or the alloy's proportions shifted, the same cells would give 0.73 J/m², or less if those elements reacted in turn", "the calculated gap is 0.2 to 0.4 eV narrower than the measured one"]}, "run_times": ["structure search with the learned potential PET-MAD, 4 runs (98 to 149 atoms): 517 to 778 s each on 16 vCPUs (AMD EPYC).", "r²SCAN relaxation in our DFT code, 3 runs (98 to 149 atoms): 92 to 233 s each on 16 vCPUs (AMD EPYC, Intel Xeon).", "r²SCAN single point in our DFT code (98 atoms): 783 s on 16 vCPUs (Intel Xeon).", "r²SCAN single point in our DFT code (99 atoms): 166 s on 16 vCPUs (AMD EPYC).", "r²SCAN single point in our DFT code (149 atoms): 255 s on 60 vCPUs (Intel Xeon)."]}